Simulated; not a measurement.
{"formula": "Sc2V2O7", "space_group": "P-1", "property": "surface energy and band edges", "of": {"face": "(0 0 1)", "terminations": ["half a plane of O, with ScO at 0.74 Å beneath it as cut", "half a plane of O, with ScO at 0.74 Å beneath it as cut"]}, "method": {"name": "r²SCAN+U (U = 1 eV on V) on a slab", "program": "dft"}, "notes": ["The cut leaves half of one plane on each side, and a face that ends in a whole plane can have very different values.", "The cut breaks 11.0 Sc–O (2.14 to 2.16 Å) and 2.8 V–O (1.74 to 1.78 Å) bonds per nm², for the two new faces together.", "The slab's two sides end in the same planes, but their atoms may lie differently, so its energy and stress are their means, and any pair of numbers has one for each.", "In the slab, the orbitals that have a U started from the crystal's own filling. The free atoms were slightly shaken. The outer ions' other fillings weren't searched, and one may lie lower.", "The slab is bare and stoichiometric. A learned potential (PET-OMat) chose its cut and starting positions, from which r²SCAN+U relaxed it, with its middle held.", "The remaining notes are on the crystal's structure and ground state.", "The crystal's structure is within 0.1 Å of space group C2/m.", "r²SCAN+U can choose the wrong magnetic order, or give one to a crystal that really has none.", "A U can give moments to a compound with one d electron that really has none, as it does the metal SrVO₃, and VO₂, whose ions really pair.", "With a U, an order of the d orbitals can distort a crystal far more than it really does."], "caution": "Some of these results are doubtful; see the notes after them.", "values": {"mean_surface_energy_J_per_m2": null, "ionisation_energy_eV": null, "electron_affinity_eV": null}, "structure": {"cell": {"a": 5.447, "b": 7.076, "c": 7.827, "alpha": 86.2, "beta": 80.23, "gamma": 70.53}, "sites": [["Sc", "2i", 0.1848, 0.3424, 0.3426], ["Sc", "2i", 0.1885, 0.8442, 0.844], ["V", "2i", 0.2446, 0.8229, 0.4329], ["V", "2i", 0.2501, 0.3244, 0.9248], ["O", "2i", 0.0671, 0.0802, 0.3502], ["O", "2i", 0.0769, 0.5773, 0.8485], ["O", "2i", 0.0999, 0.6301, 0.4247], ["O", "2i", 0.1058, 0.1284, 0.9308], ["O", "2i", 0.44, 0.2981, 0.0982], ["O", "2i", 0.446, 0.8003, 0.5975], ["O", "2i", 0.4974, 0.7522, 0.2502]], "relaxed_in": "r²SCAN+U (U = 1 eV on V)", "starting_structure": "a calculated one from the Materials Project", "slab": {"atoms": 88, "thickness_A": 15.4, "surface_cell": {"a": 7.08, "b": 10.83, "gamma": 71.5}}}, "ground_state": {"method": "r²SCAN+U", "program": "dft", "energy_above_hull_meV_per_atom": 17, "magnetic_order": "ferromagnetic", "kind_of_order_is_decided_in_this_method": false}, "notes_on_the_results": {"notes": ["The slab, or the cell that it's set against, may not have kept the crystal's state of spins and orbitals. More than 3.5 Å below the face, neighbouring atoms move 0.6 Å against each other as the slab relaxes, so it may no longer be a piece of this crystal. So its figures are unreliable, and none is given as a value.", "The remaining notes are on the crystal's structure and ground state.", "The crystal's relaxation began in space group C2/m with 11 atoms in the primitive cell, and didn't keep that symmetry.", "Learned potentials relaxed some other structures of this formula and put them higher, and DFT didn't calculate them, so one may still be lower."], "on_the_method": {"known_error": "None applies, since it gives no value."}}, "run_times": {"this_property": ["The learned potential PET-OMat, first guess at the structure, which DFT may not use (44 atoms): 13 s on 4 vCPUs (AMD EPYC).", "The learned potential PET-OMat, screening and relaxations of candidate slabs, 5 runs: from 10 s (at most 96 atoms) to 17 min (at most 200 atoms, 10 faces) on 16 vCPUs (AMD EPYC), summing to 26 min.", "r²SCAN+U relaxation in a fixed cell, 8 runs (spin-polarised): from 3.4 min (44 atoms, 56 k-points, 7 steps) to 29 min (88 atoms, 9 k-points, cell with vacuum, 21 steps) on 16 vCPUs (AMD EPYC), summing to 88 min.", "r²SCAN+U relaxation in a fixed cell, 5 runs (spin-polarised, cell with vacuum): from 6.8 min (132 atoms, 8 k-points, 9 steps) to 14 min (176 atoms, 8 k-points, 7 steps) on 32 vCPUs (AMD EPYC), summing to 53 min.", "r²SCAN+U single point, 19 runs (spin-polarised): from 43 s (44 atoms, 60 k-points) to 13 min (132 atoms, 12 k-points, cell with vacuum) on 16 vCPUs, summing to 88 min.", "r²SCAN+U single point with band energies, 6 runs (spin-polarised): from 12 s (22 atoms, 30 k-points, bands at 1 k-point) to 20 min (176 atoms, 8 k-points, bands at 17 k-points, cell with vacuum) on 16 vCPUs (AMD EPYC), summing to 57 min.", "HSE06 single point with band energies (22 atoms, 30 k-points, bands at 5 k-points, spin-polarised): 89 s on 16 vCPUs (AMD EPYC).", "HSE06 single point, 2 runs (88 atoms, spin-polarised, cell with vacuum): 2.2 h (4 k-points) and 2.8 h (6 k-points) on 32 vCPUs (AMD EPYC).", "HSE06 single point, out of memory, 2 runs (132 atoms, 6 k-points, spin-polarised, cell with vacuum): 73 to 93 s each on 16 vCPUs (AMD EPYC).", "Together these used 258 vCPU-hours.", "These runs were for 6 cuts of its faces together."]}}